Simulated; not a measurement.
{"formula": "Ag3Zn3Ga2", "space_group": "C2/m", "property": "relaxed structure and formation energy", "method": {"name": "r²SCAN", "program": "dft", "known_error": "On alloys and other crystals with few anions or none in our tests, it missed measured formation enthalpies by 0.05 eV per atom and volumes by 1.5% on average. Its competing phases and elements may have used any of our builds. Put on one zero, their energies agreed within 0.13 meV per atom in nine of ten, but about one magnetic run in fifty ended in another state."}, "notes": ["A learned potential took the relaxation's first steps, and DFT finished it. No distortion of lower symmetry was looked for, except any that an order of spins or orbitals brings, so the crystal may be unstable against one.", "The hull is built from a list of measured and predicted phases of these elements, in the same method. Most of those were relaxed by a learned potential and then loosely by DFT, which in a few left the potential's cell as it was.", "In our tests the cohesive energies of 22 transition metals missed by 0.4 eV per atom on average, and a compound carries its elements' errors in proportion.", "The states at the Fermi level are averaged over about 0.1 eV.", "A label such as Ag1 counts that element's sites, in the structure's order.", "The formation energy is relative to fcc Ag, hcp Zn and α-Ga.", "Our list of phases has no other structure of this formula, so none was compared."], "values": {"formation_energy_eV_per_atom": 0.021, "energy_above_hull_meV_per_atom": 59, "cohesive_energy_eV_per_atom": 2.32, "band_gap_eV": 0.0, "states_at_fermi_level_per_eV_per_atom": 0.26, "unenhanced_sommerfeld_coefficient_mJ_per_K2_per_mol_of_atoms": 0.61, "density_g_per_cm3": 8.47, "volume_Å3_per_atom": 16.16, "magnetic_order": "none", "dimensions_of_bonding": 3, "is_polar": false, "nearest_neighbours_Å": {"Zn–Ga": 2.58, "Ag–Ga": 2.66, "Ag–Zn": 2.68}, "neighbours": {"Ag1": "8 Zn (4 at 2.70 and 4 at 2.77 Å) and 4 Ag (2 at 3.03 and 2 at 3.10 Å)", "Ag2": "3 Ga (1 at 2.66 and 2 at 2.93 Å), 6 Zn (2 at 2.68, 2 at 2.74 and 2 at 2.80 Å) and 2 Ag at 3.03 and 3.10 Å", "Zn1": "8 Ag (4 at 2.68 and 4 at 2.77 Å) and 4 Zn (2 at 3.02 and 2 at 3.14 Å)", "Zn2": "3 Ga (1 at 2.58 and 2 at 2.97 Å), 6 Ag (2 at 2.70, 2 at 2.74 and 2 at 2.80 Å) and 2 Zn at 3.02 and 3.14 Å", "Ga": "3 Zn (1 at 2.58 and 2 at 2.97 Å), 3 Ag (1 at 2.66 and 2 at 2.93 Å) and 6 Ga (2 at 2.76, 2 at 2.78 and 2 at 3.31 Å) [distorted cuboctahedron]"}, "lowest_mixture_of_other_formulas": [{"formula": "Ag6Zn7", "space_group": "R-3m", "share_of_atoms": 0.665, "formation_energy_eV_per_atom": -0.052, "structure_is_from": "Alexandria"}, {"formula": "Ga", "share_of_atoms": 0.233}, {"formula": "Ag4ZnGa", "space_group": "Pnma", "share_of_atoms": 0.102, "formation_energy_eV_per_atom": -0.036, "structure_is_from": "Alexandria"}], "energy_above_that_mixture_meV_per_atom": 59}, "structure": {"cell": {"a": 17.581, "b": 3.31, "c": 4.445, "beta": 91.83}, "sites": [["Ag", "2a", 0, 0, 0], ["Ag", "4i", 0.1202, 0, 0.5255], ["Zn", "2d", 0, 0.5, 0.5], ["Zn", "4i", 0.3785, 0, 0.966], ["Ga", "4i", 0.2525, 0, 0.2493]], "relaxed_in": "r²SCAN", "before_relaxation": {"source": "a calculated one from the Alexandria database", "space_group": "C2/m", "cell": {"a": 17.183, "b": 3.729, "c": 4.257, "beta": 93.43}, "sites": [["Ag", "2a", 0, 0, 0], ["Ag", "4i", 0.1196, 0, 0.542], ["Zn", "2d", 0, 0.5, 0.5], ["Zn", "4i", 0.3812, 0, 0.9473], ["Ga", "4i", 0.2531, 0, 0.25]]}}, "notes_on_the_results": {"notes": ["No lower state came from starting with parallel spins."]}, "run_times": {"relaxation_and_ground_state": ["The learned potential PET-MAD, first guess at the structure, which DFT may not use (8 atoms): 11 s on 4 vCPUs (AMD EPYC).", "r²SCAN single point, 4 runs (8 atoms): from 12 s (288 k-points, light settings) to 20 s (288 k-points, spin-polarised, light settings) on 4 vCPUs (AMD EPYC), summing to 65 s.", "r²SCAN single point (8 atoms, 640 k-points): 9 s on 16 vCPUs (AMD EPYC).", "r²SCAN relaxation, 3 runs (8 atoms): from 12 s (336 k-points, 6 steps) to 26 s (640 k-points, 6 steps) on 16 vCPUs, summing to 57 s.", "r²SCAN single point with band energies (8 atoms, 405 k-points, bands at 432 k-points): 11 s on 16 vCPUs (AMD EPYC).", "Together these used 26 vCPU-minutes."]}}